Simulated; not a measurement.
{"material": "PbZrO₃/Ba₀.₅Pb₀.₅Zr₀.₅Hf₀.₅O₃ on PbZrO₃(001)", "family": "junctions of perovskite oxides", "design": {"substrate": "PbZrO3", "face": "001", "first": "PbZrO3", "second": "Ba0.5Pb0.5Zr0.5Hf0.5O3"}, "junction": "PbZrO₃/Ba₀.₅Pb₀.₅Zr₀.₅Hf₀.₅O₃ on PbZrO₃(001)", "structure": "perovskite", "substrate": "PbZrO₃", "face": "(001)", "method": {"program": "dft", "version": "0.2.0 for most permittivities and relaxations of superlattices", "settings": "PAW at 520 eV. Each layer is relaxed in r²SCAN as a strained bulk crystal. Its band edges are those of a dielectric-dependent hybrid, which is PBE0 with its share of exact exchange set once to the inverse of the layer's electronic permittivity in r²SCAN. r²SCAN adds the shifts from a finer k-mesh and from spin–orbit coupling. The potentials at the atoms of an r²SCAN superlattice line up the two layers, whose middles are held while the interfaces relax, and the barriers are the mean of its two interfaces'."}, "check_against_measurements": {"summary": "The barrier for holes was compared with five measured junctions (Schafranek et al., 2011; Treske et al., 2015; Baniecki et al., 2017; Kim et al., 2019; Hoffmann et al., 2026), which are too few for a verdict. Two of the five are photoemission values that their authors think 0.3 and 0.4 eV too small, and two more junctions were left out since laboratories disagree. Its mean error was 0.58 eV in a value, more than the measured values' mean size of 0.34 eV, and 0.43 eV in a change between two junctions, which beats predicting no change (0.73 eV) only through one of the five. Two barriers calculated as 1.1 eV were measured as 0.16 and 0.30 eV, and one calculated as −0.54 eV as 0.15 eV. HSE06, which hadn't been chosen beforehand, did better on the same five, with 0.37 eV in a value and 0.16 eV in a change. The barrier for electrons did worse than predicting no change, with a mean error of 1.2 eV on six junctions, whose values were derived from valence offsets and gaps, or from tunnelling fits that their authors call underestimates (Kim et al., 2017 and 2019; Cho et al., 2021). Alloys and the gaps are unchecked.", "properties": {"barrier for holes": {"bar": "missed, with too few cases, an error in a change of 0.43 eV, against a bar of 0.35 and 0.73 for predicting no change, and an error in a value of 0.58 eV, against a bar of 0.17", "least_change_taken_as_resolved": "0.75 eV"}}, "failed": {"barrier for electrons": "an error in a change of 0.83 eV, against a bar of 0.13 and 0.27 for predicting no change"}}, "warnings": "An alloy is one small ordered cell, the interfaces are undoped, and the atoms don't vibrate. Whether a layer could be grown, or would relax its strain, separate or take another structure, is untested. Each bulk layer keeps a centre of inversion, so a ferroelectric is calculated unpolarised. The superlattice's free planes can polarise. In five junctions with a titanate, barring their moves in the plane changed the r²SCAN line-up by up to 0.05 eV. Relaxed in the DFT code's r²SCAN, eleven alloys' lattice constants lay from 0.1% below to 0.8% above the interpolated ones, so an alloy's strains can be out by that much. Two B cations in equal amounts are in rock-salt order, whose gap may be far from a random alloy's. The layers share an AO plane at one interface and a BO₂ plane at the other, and the barriers are the mean of the two. Those planes leave no charge even where the cations' valences differ, so any electron gas is left out.", "definitions": "The barrier for electrons is the second layer's conduction edge less the first's, and that for holes is the first's valence edge less the second's. Of the four methods, the last is the result, and the only one that the check against measurements speaks of. The substrate only sets the lattice in the plane. Strain is positive under tension, against a lattice that in an alloy is interpolated linearly between calculated ones.", "barriers_from_the_first_layer_into_the_second_eV": {"r²SCAN": {"electrons": 0.34, "holes": 0.207}, "HSE06": {"electrons": 0.476, "holes": 0.238}, "dielectric-dependent hybrid": {"electrons": 0.547, "holes": 0.354}, "that hybrid with spin–orbit coupling": {"electrons": 0.548, "holes": 0.342}}, "calculated_alignment": "straddling (type I)", "layers": [{"material": "PbZrO₃", "is_an_ordered_model_of_an_alloy": false, "strains_along_the_cell_vectors_in_the_plane_percent": [0.0, 0.0], "principal_strains_in_the_plane_percent": [0.0, 0.0], "strain_along_the_growth_percent": -0.1, "mean_bonds_A": {"Zr–O": 2.107}, "mean_B_O_B_angles_degrees": {"in the plane": 157.4, "across the plane": 157.4}, "electronic_permittivity_r2scan": 5.93, "share_of_exact_exchange": 0.169, "orbitals_of_the_edges_r2scan": {"valence": {"O 2p": 0.764, "Pb 6s": 0.226, "Pb 6p": 0.005}, "conduction": {"O 2s": 0.13, "O 2p": 0.056, "Zr 4s": 0.01, "Zr 5s": 0.012, "Zr 4d": 0.181, "Pb 6p": 0.611}}, "gap_eV": {"r²SCAN": 3.12, "HSE06": 3.706, "dielectric-dependent hybrid": 3.826, "that hybrid with spin–orbit coupling": 3.495}, "structure_before_relaxing_A": {"symbols": ["O", "O", "O", "O", "O", "O", "O", "O", "O", "O", "O", "O", "Zr", "Zr", "Zr", "Zr", "Pb", "Pb", "Pb", "Pb"], "cell": [[5.846, 0.0, 0.0], [0.0, 5.846, 0.0], [0.0, 0.0, 8.267]], "positions": [[1.31535, 1.60765, -0.206687], [4.23835, 1.31535, 0.206687], [1.60765, 4.53065, -0.206687], [4.53065, 4.23835, 0.206687], [0.292283, 0.0, 2.06675], [2.630717, 2.923, 2.06675], [1.31535, 1.60765, 4.340187], [4.23835, 1.31535, 3.926813], [1.60765, 4.53065, 4.340187], [4.53065, 4.23835, 3.926813], [-0.292283, 0.0, 6.20025], [3.215283, 2.923, 6.20025], [0.0, 0.0, 0.0], [2.923, 2.923, 0.0], [0.0, 0.0, 4.1335], [2.923, 2.923, 4.1335], [2.923, 0.0, 2.06675], [0.0, 2.923, 2.06675], [2.923, 0.0, 6.20025], [0.0, 2.923, 6.20025]]}, "structure_after_relaxing_A": {"symbols": ["O", "O", "O", "O", "O", "O", "O", "O", "O", "O", "O", "O", "Zr", "Zr", "Zr", "Zr", "Pb", "Pb", "Pb", "Pb"], "cell": [[5.846, 0.0, 0.0], [0.0, 5.846, 0.0], [0.0, 0.0, 8.258414]], "positions": [[1.268742, 1.652184, 7.945999], [4.191742, 1.270816, 0.312415], [1.654258, 4.575184, 7.945999], [4.577258, 4.193816, 0.312415], [0.409885, 0.046191, 2.064603], [2.513115, 2.969191, 2.064603], [1.268742, 1.652184, 4.441622], [4.191742, 1.270816, 3.816792], [1.654258, 4.575184, 4.441622], [4.577258, 4.193816, 3.816792], [5.436115, -0.046191, 6.19381], [3.332885, 2.876809, 6.19381], [0.0, -0.0, 0.0], [2.923, 2.923, 0.0], [0.0, -0.0, 4.129207], [2.923, 2.923, 4.129207], [2.966443, -0.073087, 2.064603], [-0.043443, 2.849913, 2.064603], [2.879557, 0.073087, 6.19381], [0.043443, 2.996087, 6.19381]]}}, {"material": "Ba₀.₅Pb₀.₅Zr₀.₅Hf₀.₅O₃", "is_an_ordered_model_of_an_alloy": true, "strains_along_the_cell_vectors_in_the_plane_percent": [-0.54, -0.54], "principal_strains_in_the_plane_percent": [-0.54, -0.54], "strain_along_the_growth_percent": 0.88, "mean_bonds_A": {"Zr–O": 2.101, "Hf–O": 2.086}, "mean_B_O_B_angles_degrees": {"in the plane": 166.2, "across the plane": 164.5}, "electronic_permittivity_r2scan": 5.06, "share_of_exact_exchange": 0.198, "orbitals_of_the_edges_r2scan": {"valence": {"O 2p": 0.787, "Pb 6s": 0.205}, "conduction": {"O 2s": 0.008, "O 2p": 0.023, "Zr 4d": 0.522, "Hf 5d": 0.37, "Pb 6p": 0.075}}, "gap_eV": {"r²SCAN": 3.667, "HSE06": 4.42, "dielectric-dependent hybrid": 4.727, "that hybrid with spin–orbit coupling": 4.385}, "structure_before_relaxing_A": {"symbols": ["O", "O", "O", "O", "O", "O", "O", "O", "O", "O", "O", "O", "Zr", "Hf", "Hf", "Zr", "Ba", "Pb", "Ba", "Pb"], "cell": [[5.846, 0.0, 0.0], [0.0, 5.846, 0.0], [0.0, 0.0, 8.340273]], "positions": [[1.31535, 1.60765, -0.2085], [4.23835, 1.31535, 0.2085], [1.60765, 4.53065, -0.2085], [4.53065, 4.23835, 0.2085], [0.292309, 0.0, 2.085068], [2.630691, 2.923, 2.085068], [1.31535, 1.60765, 4.378637], [4.23835, 1.31535, 3.961636], [1.60765, 4.53065, 4.378637], [4.53065, 4.23835, 3.961636], [-0.292309, 0.0, 6.255204], [3.215309, 2.923, 6.255204], [0.0, 0.0, 0.0], [2.923, 2.923, 0.0], [0.0, 0.0, 4.170136], [2.923, 2.923, 4.170136], [2.923, 0.0, 2.085068], [0.0, 2.923, 2.085068], [2.923, 0.0, 6.255204], [0.0, 2.923, 6.255204]]}, "structure_after_relaxing_A": {"symbols": ["O", "O", "O", "O", "O", "O", "O", "O", "O", "O", "O", "O", "Zr", "Hf", "Hf", "Zr", "Ba", "Pb", "Ba", "Pb"], "cell": [[5.846, 0.0, 0.0], [-0.0, 5.846, 0.0], [0.005052, 0.005069, 8.385816]], "positions": [[1.3346, 1.608649, 8.169643], [4.231195, 1.317466, 0.001712], [1.619857, 4.533603, 8.384103], [4.516452, 4.24242, 0.216173], [0.137153, 0.251954, 2.106202], [2.673302, 2.788724, 2.086715], [1.321889, 1.596054, 4.409037], [4.242964, 1.310699, 4.194091], [1.608088, 4.54037, 4.191724], [4.529163, 4.255015, 3.976779], [5.713898, -0.246885, 6.279613], [3.177749, 3.062345, 6.299101], [-0.0, -0.0, -0.0], [2.923, 2.923, -0.0], [0.002526, 0.002534, 4.192908], [2.925526, 2.925534, 4.192908], [2.969563, -0.044098, 2.096501], [0.1522, 2.773154, 2.096389], [2.881488, 0.049167, 6.289315], [-0.147148, 3.077915, 6.289427]]}}], "superlattice": {"thicknesses_A": {"Ba₀.₅Pb₀.₅Zr₀.₅Hf₀.₅O₃": 23.1, "PbZrO₃": 26.8}, "atoms_held": [1, 3, 6, 8, 11, 14, 17, 20, 23, 26, 29, 31, 34, 36, 39, 42, 45, 48, 51, 53, 56, 59, 63, 66, 70, 73, 76, 79, 82, 85, 89, 92, 95, 98, 102, 105, 108, 111, 115, 118], "structure_before_relaxing_A": {"symbols": ["O", "O", "O", "O", "O", "O", "O", "O", "O", "O", "O", "O", "O", "O", "O", "O", "O", "O", "O", "O", "O", "O", "O", "O", "O", "O", "O", "O", "O", "O", "O", "O", "O", "Zr", "Zr", "Zr", "Hf", "Hf", "Hf", "Hf", "Hf", "Zr", "Zr", "Zr", "Ba", "Ba", "Ba", "Pb", "Pb", "Pb", "Ba", "Ba", "Pb", "Pb", "Pb", "O", "O", "O", "O", "O", "O", "O", "O", "O", "O", "O", "O", "O", "O", "O", "O", "O", "O", "O", "O", "O", "O", "O", "O", "O", "O", "O", "O", "O", "O", "O", "O", "O", "O", "O", "O", "O", "O", "O", "Zr", "Zr", "Zr", "Zr", "Zr", "Zr", "Zr", "Zr", "Zr", "Zr", "Zr", "Zr", "Zr", "Pb", "Pb", "Pb", "Pb", "Pb", "Pb", "Pb", "Pb", "Pb", "Pb", "Pb", "Pb", "Pb"], "cell": [[5.846, 0.0, 0.0], [-0.0, 5.846, 0.0], [0.013893, 0.01394, 49.90084]], "positions": [[1.343441, 1.61752, 49.684667], [1.3346, 1.608649, 8.169643], [1.339652, 1.613718, 16.555459], [4.236247, 1.322535, 8.387528], [4.241299, 1.327604, 16.773344], [1.628698, 4.542474, 49.899127], [1.619857, 4.533603, 8.384103], [1.624909, 4.538672, 16.769919], [4.521504, 4.247489, 8.601989], [4.526556, 4.252558, 16.987805], [0.137153, 0.251954, 2.106202], [0.142205, 0.257023, 10.492018], [0.147257, 0.262092, 18.877834], [2.673302, 2.788724, 2.086715], [2.678354, 2.793793, 10.472531], [2.683406, 2.798862, 18.858347], [1.321889, 1.596054, 4.409037], [1.326941, 1.601123, 12.794853], [1.331993, 1.606192, 21.180669], [4.242964, 1.310699, 4.194091], [4.248016, 1.315768, 12.579907], [4.253068, 1.320837, 20.965723], [1.608088, 4.54037, 4.191724], [1.61314, 4.545439, 12.57754], [1.618192, 4.550508, 20.963356], [4.529163, 4.255015, 3.976779], [4.534215, 4.260084, 12.362595], [4.539267, 4.265153, 20.748411], [5.713898, 5.599115, 6.279613], [5.71895, 5.604184, 14.665429], [3.177749, 3.062345, 6.299101], [3.182801, 3.067414, 14.684917], [3.187853, 3.072483, 23.070733], [0.0, 0.0, 0.0], [0.005052, 0.005069, 8.385816], [0.010104, 0.010138, 16.771632], [2.928052, 2.928069, 8.385816], [2.933104, 2.933138, 16.771632], [0.002526, 0.002534, 4.192908], [0.007578, 0.007603, 12.578724], [0.01263, 0.012672, 20.96454], [2.925526, 2.925534, 4.192908], [2.930578, 2.930603, 12.578724], [2.93563, 2.935672, 20.96454], [2.969563, 5.801902, 2.096501], [2.974615, 5.806971, 10.482317], [2.979667, 5.81204, 18.868133], [0.1522, 2.773154, 2.096389], [0.157252, 2.778223, 10.482205], [0.162304, 2.783292, 18.868021], [2.881488, 0.049167, 6.289315], [2.88654, 0.054236, 14.675131], [5.698852, 3.077915, 6.289427], [5.703904, 3.082984, 14.675243], [5.708956, 3.088053, 23.061059], [1.282635, 1.666124, 24.813183], [1.282635, 1.666124, 33.071597], [1.282635, 1.666124, 41.330011], [4.205635, 1.284756, 25.438013], [4.205635, 1.284756, 33.696427], [4.205635, 1.284756, 41.954841], [4.191742, 1.270816, 0.312415], [1.668151, 4.589124, 24.813183], [1.668151, 4.589124, 33.071597], [1.668151, 4.589124, 41.330011], [4.591151, 4.207756, 25.438013], [4.591151, 4.207756, 33.696427], [4.591151, 4.207756, 41.954841], [4.577258, 4.193816, 0.312415], [0.423778, 0.060131, 27.190201], [0.423778, 0.060131, 35.448615], [0.423778, 0.060131, 43.707029], [2.527008, 2.983131, 27.190201], [2.527008, 2.983131, 35.448615], [2.527008, 2.983131, 43.707029], [1.282635, 1.666124, 29.56722], [1.282635, 1.666124, 37.825634], [1.282635, 1.666124, 46.084048], [4.205635, 1.284756, 28.94239], [4.205635, 1.284756, 37.200804], [4.205635, 1.284756, 45.459218], [1.668151, 4.589124, 29.56722], [1.668151, 4.589124, 37.825634], [1.668151, 4.589124, 46.084048], [4.591151, 4.207756, 28.94239], [4.591151, 4.207756, 37.200804], [4.591151, 4.207756, 45.459218], [5.450008, 5.813749, 23.060994], [5.450008, 5.813749, 31.319408], [5.450008, 5.813749, 39.577822], [5.450008, 5.813749, 47.836236], [3.346778, 2.890749, 31.319408], [3.346778, 2.890749, 39.577822], [3.346778, 2.890749, 47.836236], [0.013893, 0.01394, 25.125598], [0.013893, 0.01394, 33.384012], [0.013893, 0.01394, 41.642426], [2.936893, 2.93694, 25.125598], [2.936893, 2.93694, 33.384012], [2.936893, 2.93694, 41.642426], [2.923, 2.923, 0.0], [0.013893, 0.01394, 29.254805], [0.013893, 0.01394, 37.513219], [0.013893, 0.01394, 45.771633], [2.936893, 2.93694, 29.254805], [2.936893, 2.93694, 37.513219], [2.936893, 2.93694, 45.771633], [2.980336, 5.786853, 27.190201], [2.980336, 5.786853, 35.448615], [2.980336, 5.786853, 43.707029], [5.81645, 2.863853, 27.190201], [5.81645, 2.863853, 35.448615], [5.81645, 2.863853, 43.707029], [2.89345, 0.087027, 23.060994], [2.89345, 0.087027, 31.319408], [2.89345, 0.087027, 39.577822], [2.89345, 0.087027, 47.836236], [0.057336, 3.010027, 31.319408], [0.057336, 3.010027, 39.577822], [0.057336, 3.010027, 47.836236]]}, "structure_after_relaxing_A": {"symbols": ["O", "O", "O", "O", "O", "O", "O", "O", "O", "O", "O", "O", "O", "O", "O", "O", "O", "O", "O", "O", "O", "O", "O", "O", "O", "O", "O", "O", "O", "O", "O", "O", "O", "Zr", "Zr", "Zr", "Hf", "Hf", "Hf", "Hf", "Hf", "Zr", "Zr", "Zr", "Ba", "Ba", "Ba", "Pb", "Pb", "Pb", "Ba", "Ba", "Pb", "Pb", "Pb", "O", "O", "O", "O", "O", "O", "O", "O", "O", "O", "O", "O", "O", "O", "O", "O", "O", "O", "O", "O", "O", "O", "O", "O", "O", "O", "O", "O", "O", "O", "O", "O", "O", "O", "O", "O", "O", "O", "O", "Zr", "Zr", "Zr", "Zr", "Zr", "Zr", "Zr", "Zr", "Zr", "Zr", "Zr", "Zr", "Zr", "Pb", "Pb", "Pb", "Pb", "Pb", "Pb", "Pb", "Pb", "Pb", "Pb", "Pb", "Pb", "Pb"], "cell": [[5.846, 0.0, 0.0], [0.0, 5.846, 0.0], [0.013893, 0.01394, 49.90084]], "positions": [[1.192178, 1.746691, 49.847991], [1.3346, 1.608649, 8.169643], [1.427594, 1.52083, 16.592604], [4.236247, 1.322535, 8.387528], [4.270655, 1.332724, 16.781918], [1.654163, 4.604515, 49.838606], [1.619857, 4.533603, 8.384103], [1.609125, 4.499729, 16.720833], [4.521504, 4.247489, 8.601989], [4.544939, 4.228923, 16.935933], [0.140279, 0.237616, 2.125206], [0.142205, 0.257023, 10.492018], [0.126147, -0.11282, 18.875712], [2.645864, 2.820034, 2.116508], [2.678354, 2.793793, 10.472531], [2.940733, 2.912134, 18.8578], [1.355302, 1.557196, 4.421004], [1.326941, 1.601123, 12.794853], [1.37978, 1.558085, 21.076985], [4.277091, 1.353802, 4.211709], [4.248016, 1.315768, 12.579907], [4.273116, 1.323085, 20.903958], [1.554516, 4.495963, 4.243776], [1.61314, 4.545439, 12.57754], [1.669639, 4.574436, 21.098208], [4.451979, 4.32658, 4.027689], [4.534215, 4.260084, 12.362595], [4.608969, 4.207546, 20.753053], [5.71004, 5.611463, 6.296919], [5.71895, 5.604184, 14.665429], [3.171002, 3.0556, 6.316405], [3.182801, 3.067414, 14.684917], [3.271341, 3.164023, 23.036076], [0.024188, -0.033587, 0.030002], [0.005052, 0.005069, 8.385816], [0.007764, 0.051078, 16.764495], [2.928052, 2.928069, 8.385816], [2.890572, 2.939395, 16.764696], [-0.001477, -0.00674, 4.220688], [0.007578, 0.007603, 12.578724], [-0.003359, 0.062501, 20.963129], [2.931973, 2.92957, 4.227888], [2.930578, 2.930603, 12.578724], [2.896844, 2.904438, 20.951519], [2.969871, 5.803015, 2.150657], [2.974615, 5.806971, 10.482317], [2.911131, 5.862386, 18.865917], [0.204186, 2.713136, 2.10311], [0.157252, 2.778223, 10.482205], [-0.218323, 3.188351, 18.846473], [2.890745, 0.041454, 6.29455], [2.88654, 0.054236, 14.675131], [5.724085, 3.06407, 6.302302], [5.703904, 3.082984, 14.675243], [5.676791, 3.156137, 23.003895], [1.289747, 1.659936, 24.891516], [1.282635, 1.666124, 33.071597], [1.25159, 1.685282, 41.336933], [4.210749, 1.268859, 25.262616], [4.205635, 1.284756, 33.696427], [4.166807, 1.264505, 41.885272], [4.119847, 1.241397, 0.077633], [1.771348, 4.659519, 24.925537], [1.668151, 4.589124, 33.071597], [1.641597, 4.578162, 41.366345], [4.678548, 4.134579, 25.318222], [4.591151, 4.207756, 33.696427], [4.55868, 4.231929, 41.913317], [4.526994, 4.248871, 0.254285], [0.389409, -0.164386, 27.174181], [0.423778, 0.060131, 35.448615], [0.294588, 0.225391, 43.704486], [2.65681, 3.131788, 27.173263], [2.527008, 2.983131, 35.448615], [2.560466, 2.761655, 43.699847], [1.32841, 1.630359, 29.517991], [1.282635, 1.666124, 37.825634], [1.170011, 1.741477, 45.92906], [4.246986, 1.311608, 29.004995], [4.205635, 1.284756, 37.200804], [4.112984, 1.226277, 45.600349], [1.695384, 4.594199, 29.52993], [1.668151, 4.589124, 37.825634], [1.638714, 4.573046, 45.932846], [4.627009, 4.185959, 28.983826], [4.591151, 4.207756, 37.200804], [4.562053, 4.223845, 45.583631], [5.645666, 5.604773, 23.030813], [5.497809, 5.709394, 31.312059], [5.450008, 5.813749, 39.577822], [5.582006, 6.031819, 47.848377], [3.352035, 3.017812, 31.320616], [3.346778, 2.890749, 39.577822], [2.935856, 2.746059, 47.841525], [-0.000756, 0.049436, 25.106971], [0.013893, 0.01394, 33.384012], [0.000842, -0.000506, 41.618612], [2.901559, 2.875486, 25.106382], [2.936893, 2.93694, 33.384012], [2.967244, 2.967163, 41.621062], [2.983041, 2.947473, 0.040198], [-0.016314, 0.051754, 29.255097], [0.013893, 0.01394, 37.513219], [0.054051, -0.035342, 45.765887], [2.943039, 2.89835, 29.270119], [2.936893, 2.93694, 37.513219], [2.966678, 2.985298, 45.746186], [2.81598, 5.611802, 27.133443], [2.980336, 5.786853, 35.448615], [3.024787, 5.980929, 43.703831], [5.768238, 3.072815, 27.175272], [5.81645, 2.863853, 35.448615], [5.986299, 2.715907, 43.74156], [2.836012, -0.153748, 23.017321], [2.852772, -0.024332, 31.294483], [2.89345, 0.087027, 39.577822], [3.157248, 0.254964, 47.862161], [0.013093, 3.095058, 31.294697], [0.057336, 3.010027, 39.577822], [0.290062, 2.799262, 47.852157]]}}, "run_times": ["r²SCAN relaxation of a strained layer in the DFT code, 4 runs (20 atoms): 27 to 95 s each on 16 vCPUs (AMD EPYC, Intel Xeon).", "r²SCAN bands and permittivity of a strained layer in the DFT code, 2 runs (20 atoms): 106 to 245 s each on 16 vCPUs (Intel Xeon).", "r²SCAN, HSE06, dielectric-dependent hybrid and spin–orbit levels of a strained layer in the DFT code, 2 runs (20 atoms): 105 to 284 s each on 16 vCPUs (AMD EPYC, Intel Xeon).", "r²SCAN relaxation of the superlattice (120 atoms): 601 s on 16 vCPUs (Intel Xeon)."]}